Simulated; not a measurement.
{"formula": "YCu3Mn4O12", "space_group": "Im-3", "property": "Bader charges", "method": {"name": "r²SCAN+U (U = 1.7 eV on Mn), with Bader's analysis of the density", "program": "our DFT code", "known_error": "In our tests on over 100 crystals, our DFT code's and VASP's mean charges of an element differed by 0.01 e in the median, and by about 0.3 e at most, in perchlorates, where our DFT code's match a calculation with all the electrons."}, "notes": ["A Bader charge is not an oxidation state: in a salt it's usually smaller, and in an alloy it also counts how the atoms share the space.", "Our own script averages the atoms' charges, and gives any maximum of the density on a bond between two like atoms of a non-metal or metalloid to those atoms.", "Electrons between the atoms, as in an electride, count as an atom's unless the density has a maximum there.", "The remaining notes are on the crystal's structure and ground state.", "r²SCAN binds monovalent Cu in oxides too weakly against divalent Cu and the metal, by about 0.1 eV for each Cu atom in our test against measurement. So it makes Cu₂O unstable against CuO and Cu, though the real one is stable.", "r²SCAN+U can choose the wrong magnetic order, or give one to a crystal that really has none."], "caution": "The crystal's structure or ground state is in some doubt; see the notes after the results.", "structure": {"cell": {"a": 7.256}, "sites": [["Y", "2a", 0, 0, 0], ["Cu", "6b", 0, 0.5, 0.5], ["Mn", "8c", 0.25, 0.25, 0.25], ["O", "24g", 0, 0.1772, 0.298]], "relaxed_in": "r²SCAN+U (U = 1.7 eV on Mn)", "starting_structure": "a measured one from the Crystallography Open Database"}, "values": {"mean_charges_e": {"Y": 2.25, "Cu": 1.21, "Mn": 1.97, "O": -1.15}, "mean_basin_volumes_Å3": {"Y": 11.4, "Cu": 9.4, "Mn": 6.7, "O": 10.4}}, "ground_state": {"method": "r²SCAN+U", "program": "our DFT code", "energy_above_hull_meV_per_atom": 11, "magnetic_order": "ferrimagnetic"}, "notes_on_the_results": {"notes": ["The remaining notes are on the crystal's structure and ground state.", "The crystal comes out as a metal with its U, which suits insulators: a U favours moments, and an order of charges or orbitals that would open a gap can be missed."]}, "run_times": {"this_property": ["Our DFT code, r²SCAN+U single point with Bader charges (20 atoms, 8×8×8 k-mesh, spin-polarised): 25 s on 16 vCPUs (AMD EPYC)."]}}